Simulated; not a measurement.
{"subject": "A step of wet etching: the Si–F bond of Si(SiH₃)₃–F, attacked in water by OH⁻, with no further water molecules", "context": "The cluster is a free molecule that stands for one site of silicon after a halogen's etch, with no lattice to hold it. The etchant is met in TMAH, KOH and ammonia baths. Clusters and etchants are crossed systematically, so this needn't be a workable etch, and one step's rate isn't a film's etch rate.", "cluster_smiles": "[SiH3][Si:1]([SiH3])([SiH3])[F:2]", "etchant_smiles": "[OH-:3]", "numbered_atoms": "1 is the centre, 2 leaves it, and 3 or an atom like it attacks. Protons on N, O, S and halogens are free to move, so the names are of the starting forms.", "total_charge": -1, "method": {"search": "A learned potential (OrbMol-v2), with a correction for the solvent that we fitted to DFT, searched at random for the complexes, intermediates and saddles, with protons passing directly or by way of the other molecules. It kept only paths on which the named etchant breaks the named bond, though a water may bind the centre too, and which leave the cluster's other bonds whole. So an attack by another of the molecules, on another bond or on a capping group may be faster. Most of that search ran on a quicker network that we taught to copy the potential, which then refined the lowest. All structures are closed shells, so no path by way of radicals, or of the solid's own electrons and holes, was searched.", "structures_and_vibrations": "B3LYP-D4 in PySCF, in a C-PCM continuum of water with SMD's radii (but at least 2 Å for metals), then converged the lowest candidates, followed each saddle downhill to both its ends by relaxations in short steps, and gave the vibrations, by differences of its forces. Its basis is def2-SVP on H to F, and def2-TZVP on heavier atoms without the main groups' f functions, with diffuse functions on N, chalcogens and halogens. Every structure, vibration and energy here is from DFT or beyond. ", "energies": "Final energies are single points by PySCF, in the def2-TZVPD basis with density fitting, in SMD's continuum of water at 25 °C, with SMD18's radii for Br and I and at least 2 Å for each metal. Elements past Kr have def2's scalar-relativistic core potentials, and there is no other relativity, no spin–orbit coupling and no counterpoise correction. The second continuum is C-PCM, with 1.2 times the van der Waals radii (1.32 Å for H, and at least 2.4 Å for metals) and no surface tensions. The values in a vacuum are on the same structures. There most ions with two or more negative charges don't bind their last electrons, which only the basis holds in. CCSD(T) is a composite estimate of its basis limit in a vacuum, with ωB97M-V's solvation energy added: Hartree–Fock in quadruple zeta, MP2's correlation extrapolated from triple and quadruple zeta (both by PySCF), and Psi4's DLPNO-CCSD(T) less its local MP2 in triple zeta, with its normal cut-offs, but for a tight one on pairs and looser ones on triples. The bases are jun-cc-pV(n+d)Z for H, B to F and Al to Cl, cc-pwCVnZ for the d block, and aug-cc-pwCVnZ less its highest diffuse shell for the heavier p block, with core potentials from Cu on. The d block's outer cores and the heavier p block's d shells are correlated, and other cores are frozen. On 14 small reactions of ours, the local approximation was 0.014 eV (0.6% of their mean size) from canonical CCSD(T) on average, and at most 0.04 eV (3%), and bound every complex a little too weakly.", "charges_and_bond_orders": "Charges, Wiberg's bond orders (both in intrinsic atomic orbitals) and frontier levels are ωB97M-V's in SMD. Atoms are numbered by their lines in that point's own structure, and angles are in degrees.", "free_energies": "A free energy adds to each method's energy the zero-point and thermal terms of a rigid rotor and harmonic oscillator, with Grimme's free-rotor entropy for soft modes, at 1 mol/L. Each state is the lowest arrangement that was found for it, with no symmetry number or entropy of conformers, so values are for one bond. Changes of conformer and of hydrogen bonds, the moves of protons away from an intermediate's centre or within the reactants' and products' complexes, and a metal's uptake of water are all taken to be fast.", "barriers_and_rates": "The barrier is the largest rise in free energy along the path, from the separate reactants, their complex, or any intermediate that is reached before that rise's top. B3LYP-D4, with estimated thermal terms, judges which minima off the path are so reached. But where such a minimum seemed deep enough to raise the barrier, and its way in lay within about 30 kJ/mol of that top, ωB97M-V at 25 °C settles it for all methods. Every method's barrier is along the path that is lowest by ωB97M-V, which needn't be its own lowest. Rates are Eyring's, with no tunnelling or recrossing. The continuum is that of pure water at 25 °C at every temperature, which is a rough stand-in for a hot or concentrated bath, and its own entropy is counted in the energy. Bringing molecules together costs a gas's entropy here, so a barrier from the separate reactants probably grows too fast with temperature, by roughly 15 kJ/mol in 100 K, and these rates give no reliable activation energy."}, "known_errors": "These calculations missed their check against measurements, in every method. On 31 measured rates of molecules in water, ωB97M-V's barriers are 13 kJ/mol (17%) off on average, which is over a hundredfold in rate. It orders 49 of 53 clearly different pairs of molecules' rates rightly, but its differences are about as far off as the measured ones are large. Against 19 etch rates of Si, Ge and their compounds, each taken as one site's barrier, it's 27 kJ/mol (30%) off, and orders only 16 of 21 clear pairs rightly, so it doesn't predict selectivities. Its 22 activation energies are 30 kJ/mol (51%) too low on average. No molecule tested an oxidation, fluoride's attack on Si, or any bond of Si or Ge but Si–O, and nothing tested HfO₂, ZrO₂, a low-k film or any III–V compound but AlN. The continuum alone hydrates a small ion too weakly, so with few waters the separate reactants lie too high, by tens of kJ/mol where there are none, and the levels above them are too low. The barrier can still be much higher, with so little water to carry a proton or hydrate the group that leaves. Water's own path also runs in such a bath, so a barrier above water's doesn't mean that this etchant slows the step. In our own tests, three new searches in place of the one, with an earlier and less thorough way of following them up, moved 102 barriers by 4 kJ/mol (6%) on average, 13 of them by over 10, and by at most 26. Converging and vibrating the structures again in a triple-zeta basis on every atom moved 21 smaller cases' barriers by 1.2 kJ/mol (1.4%) on average, and by at most 4. The forces leave out the grid's response. Adding it, on a finer grid, moved 34 structures' free energies by 0.3 kJ/mol on average (0.4% of a typical barrier), and by at most 3.", "separate_reactants": {"about": "The zero of every level is the cluster alone at 1 mol/L, and the etchant together with its waters at 1 mol/L, each in the continuum.", "cluster": {"centre": "Si2", "centre's_charge": 0.55, "centre's_neighbours": [{"atoms": "Si2–F1", "group": "F, which leaves", "length_ang": 1.655, "bond_order": 0.59, "charge": -0.59, "hydrogen_bonds_accepted": 0}, {"atoms": "Si2–Si3", "group": "SiH₃", "length_ang": 2.353, "bond_order": 0.97, "charge": 0.38, "angle_from_the_leaving_atom": 108}, {"atoms": "Si2–Si4", "group": "SiH₃", "length_ang": 2.353, "bond_order": 0.97, "charge": 0.38, "angle_from_the_leaving_atom": 108}, {"atoms": "Si2–Si5", "group": "SiH₃", "length_ang": 2.353, "bond_order": 0.97, "charge": 0.38, "angle_from_the_leaving_atom": 108}], "highest_filled_eV": -9.659, "lowest_empty_eV": 0.557}, "etchant_with_its_waters": {"molecules": "OH⁻", "highest_filled_eV": -9.125}}, "mechanism": "associative: the centre takes a new group, and the bond breaks afterwards", "lowest_path_found": [{"point": "the reactants' complex", "molecules": "Si₄H₉F + OH⁻", "free_energy_at_25_C_kJ_per_mol": {"ωB97M-V": 19.2, "PBE0-D3(BJ)": 20.5, "r²SCAN-D4": 16.7, "LC-ωPBE-D3(BJ)": 21.9, "CCSD(T)": 20.4, "ωB97M-V in C-PCM": 22.3}, "energy_without_thermal_terms_by_ωB97M-V_kJ_per_mol": -8.6, "centre": "Si2", "centre's_charge": 0.54, "centre's_neighbours": [{"atoms": "Si2–F5", "group": "F, which leaves", "length_ang": 1.656, "bond_order": 0.59, "charge": -0.59, "hydrogen_bonds_accepted": 0}, {"atoms": "Si2–Si1", "group": "SiH₃", "length_ang": 2.356, "bond_order": 0.97, "charge": 0.38, "angle_from_the_leaving_atom": 109}, {"atoms": "Si2–Si3", "group": "SiH₃", "length_ang": 2.351, "bond_order": 0.97, "charge": 0.38, "angle_from_the_leaving_atom": 108}, {"atoms": "Si2–Si4", "group": "SiH₃", "length_ang": 2.352, "bond_order": 0.97, "charge": 0.39, "angle_from_the_leaving_atom": 107}]}, {"point": "held point 1", "what": "No lower saddle was found for this part, in which Si2–O6 forms. In its place this is the structure relaxed with Si2–O6 held apart, from which DFT falls to the bonded side when it's let go.", "force_left_on_that_bond_eV_per_ang": 0.07, "free_energy_at_25_C_kJ_per_mol": {"ωB97M-V": 20.2, "PBE0-D3(BJ)": 23.3, "r²SCAN-D4": 17.8, "LC-ωPBE-D3(BJ)": 24.2, "CCSD(T)": 22.7, "ωB97M-V in C-PCM": 20.9}, "energy_without_thermal_terms_by_ωB97M-V_kJ_per_mol": -10.9, "centre": "Si2", "centre's_charge": 0.54, "centre's_neighbours": [{"atoms": "Si2–F5", "group": "F, which leaves", "length_ang": 1.66, "bond_order": 0.58, "charge": -0.6, "hydrogen_bonds_accepted": 0}, {"atoms": "Si2–Si1", "group": "SiH₃", "length_ang": 2.352, "bond_order": 0.97, "charge": 0.38, "angle_from_the_leaving_atom": 106}, {"atoms": "Si2–Si3", "group": "SiH₃", "length_ang": 2.36, "bond_order": 0.96, "charge": 0.38, "angle_from_the_leaving_atom": 106}, {"atoms": "Si2–Si4", "group": "SiH₃", "length_ang": 2.36, "bond_order": 0.96, "charge": 0.38, "angle_from_the_leaving_atom": 106}, {"atoms": "Si2–O6", "group": "OH", "length_ang": 3.768, "bond_order": 0, "charge": -1.29, "hydrogen_bonds_accepted": 0, "angle_from_the_leaving_atom": 169}]}, {"point": "intermediate 1", "what": "an adduct", "molecules": "Si₄H₁₀OF⁻", "free_energy_at_25_C_kJ_per_mol": {"ωB97M-V": -75.5, "PBE0-D3(BJ)": -73.1, "r²SCAN-D4": -79.0, "LC-ωPBE-D3(BJ)": -66.8, "CCSD(T)": -66.4, "ωB97M-V in C-PCM": -108.6}, "energy_without_thermal_terms_by_ωB97M-V_kJ_per_mol": -114.8, "centre": "Si2", "centre's_charge": 0.83, "centre's_neighbours": [{"atoms": "Si2–F5", "group": "F, which leaves", "length_ang": 1.791, "bond_order": 0.38, "charge": -0.69, "hydrogen_bonds_accepted": 0}, {"atoms": "Si2–Si1", "group": "SiH₃", "length_ang": 2.486, "bond_order": 0.75, "charge": 0.14, "angle_from_the_leaving_atom": 175}, {"atoms": "Si2–Si3", "group": "SiH₃", "length_ang": 2.357, "bond_order": 0.91, "charge": 0.29, "angle_from_the_leaving_atom": 92}, {"atoms": "Si2–Si4", "group": "SiH₃", "length_ang": 2.355, "bond_order": 0.91, "charge": 0.29, "angle_from_the_leaving_atom": 93}, {"atoms": "Si2–O6", "group": "OH", "length_ang": 1.711, "bond_order": 0.67, "charge": -0.92, "hydrogen_bonds_accepted": 0, "angle_from_the_leaving_atom": 88}]}, {"point": "saddle 1", "what": "Between the two ends of its descents, Si2–F5 breaks.", "unstable_mode_per_cm": "125i", "that_mode_mostly_changes": ["Si2–F5"], "free_energy_at_25_C_kJ_per_mol": {"ωB97M-V": -44.7, "PBE0-D3(BJ)": -41.1, "r²SCAN-D4": -47.5, "LC-ωPBE-D3(BJ)": -41.7, "CCSD(T)": -34.3, "ωB97M-V in C-PCM": -76.8}, "energy_without_thermal_terms_by_ωB97M-V_kJ_per_mol": -86.8, "centre": "Si2", "centre's_charge": 0.61, "centre's_neighbours": [{"atoms": "Si2–F5", "group": "F, which leaves", "length_ang": 2.357, "bond_order": 0.12, "charge": -0.8, "hydrogen_bonds_accepted": 0}, {"atoms": "Si2–Si1", "group": "SiH₃", "length_ang": 2.342, "bond_order": 0.94, "charge": 0.36, "angle_from_the_leaving_atom": 77}, {"atoms": "Si2–Si3", "group": "SiH₃", "length_ang": 2.342, "bond_order": 0.94, "charge": 0.36, "angle_from_the_leaving_atom": 76}, {"atoms": "Si2–Si4", "group": "SiH₃", "length_ang": 2.369, "bond_order": 0.92, "charge": 0.3, "angle_from_the_leaving_atom": 176}, {"atoms": "Si2–O6", "group": "OH", "length_ang": 1.688, "bond_order": 0.72, "charge": -0.92, "hydrogen_bonds_accepted": 0, "angle_from_the_leaving_atom": 75}]}, {"point": "the products' complex", "molecules": "Si₄H₁₀O + F⁻", "free_energy_at_25_C_kJ_per_mol": {"ωB97M-V": -65.0, "PBE0-D3(BJ)": -74.1, "r²SCAN-D4": -76.8, "LC-ωPBE-D3(BJ)": -70.0, "CCSD(T)": -61.5, "ωB97M-V in C-PCM": -97.6}, "energy_without_thermal_terms_by_ωB97M-V_kJ_per_mol": -97.2, "centre": "Si2", "centre's_charge": 0.56, "centre's_neighbours": [{"atoms": "Si2–F5", "group": "F, which leaves", "length_ang": 3.498, "bond_order": 0, "charge": -0.8, "hydrogen_bonds_accepted": 1}, {"atoms": "Si2–Si1", "group": "SiH₃", "length_ang": 2.35, "bond_order": 0.96, "charge": 0.36}, {"atoms": "Si2–Si3", "group": "SiH₃", "length_ang": 2.359, "bond_order": 0.94, "charge": 0.33}, {"atoms": "Si2–Si4", "group": "SiH₃", "length_ang": 2.358, "bond_order": 0.94, "charge": 0.33}, {"atoms": "Si2–O6", "group": "OH", "length_ang": 1.643, "bond_order": 0.82, "charge": -0.98, "hydrogen_bonds_accepted": 0}]}], "barrier": {"at_25_C_kJ_per_mol": {"ωB97M-V": 30.8, "PBE0-D3(BJ)": 32.1, "r²SCAN-D4": 31.5, "LC-ωPBE-D3(BJ)": 25.1, "CCSD(T)": 32.1, "ωB97M-V in C-PCM": 31.7}, "range_over_the_methods_kJ_per_mol": 7.0, "that_range_as_percent_of_ωB97M-V's_barrier": 23, "by_ωB97M-V_it_runs": "from intermediate 1 to saddle 1", "its_parts_by_ωB97M-V_kJ_per_mol": {"energy_in_a_vacuum": 45.6, "the_continuum": -17.6, "zero_point_energy": 1.5, "thermal_enthalpy": -2.0, "minus_T_times_entropy": 3.3}, "the_same_rise_by_the_structures'_B3LYP-D4_kJ_per_mol": 16.3}, "rates": [{"celsius": 25, "barrier_by_ωB97M-V_kJ_per_mol": 30.8, "log10_of_the_rate_per_second_with_1_mol_per_L_of_etchant": {"ωB97M-V": 7.4, "PBE0-D3(BJ)": 7.2, "r²SCAN-D4": 7.3, "LC-ωPBE-D3(BJ)": 8.4, "CCSD(T)": 7.2, "ωB97M-V in C-PCM": 7.2}}, {"celsius": 80, "barrier_by_ωB97M-V_kJ_per_mol": 31.3, "log10_of_the_rate_per_second_with_1_mol_per_L_of_etchant": {"ωB97M-V": 8.2, "PBE0-D3(BJ)": 8.0, "r²SCAN-D4": 8.1, "LC-ωPBE-D3(BJ)": 8.5, "CCSD(T)": 8.0, "ωB97M-V in C-PCM": 8.1}}], "net_reaction": {"about": "That bond's reaction with the neutral reagent, between separate molecules in the continuum with no explicit water, each at 1 mol/L but for water, which is pure. Against eight measured equilibria, ωB97M-V's net reactions are 28 kJ/mol (109%) too favourable for the four in which HF replaces a borate's OH, and 6 (47%) off on average for the rest. Against the NBS tables (Wagman et al., J. Phys. Chem. Ref. Data 11, Suppl. 2, 1982), ωB97M-V in SMD hydrates a lone HF 14 kJ/mol (43%) too weakly, and a water 4 kJ/mol (16%) too strongly, which by itself makes the side with HF too high.", "smiles": "F[Si]([SiH3])([SiH3])[SiH3] + O >> F + O[Si]([SiH3])([SiH3])[SiH3]", "free_energy_at_25_C_kJ_per_mol": {"ωB97M-V": 31.5, "PBE0-D3(BJ)": 28.7, "r²SCAN-D4": 32.1, "LC-ωPBE-D3(BJ)": 29.7, "CCSD(T)": 30.8, "ωB97M-V in C-PCM": 28.6}, "energy_without_thermal_terms_by_ωB97M-V_kJ_per_mol": 39.8}, "starts_in_the_search": 11659, "series": ["Si–F, with H or SiH₃ on the centre, in which what changes is the number of SiH₃ groups on the centre", "Si(SiH₃)₃–F with each etchant"], "structures_ang": {"the separate cluster": ["F -0.665 1.652 -1.387", "Si -0.177 0.442 -0.370", "Si -0.262 -1.583 -1.567", "Si 2.020 0.928 0.317", "Si -1.659 0.408 1.457", "H 0.639 -1.534 -2.748", "H 0.185 -2.668 -0.656", "H -1.647 -1.870 -2.024", "H 2.937 0.975 -0.852", "H 2.462 -0.149 1.241", "H 2.073 2.232 1.028", "H -1.228 -0.676 2.378", "H -1.630 1.705 2.182", "H -3.047 0.138 1.001"], "the reactants' complex": ["Si -0.984 -1.699 -0.762", "Si 0.187 0.273 -0.222", "Si 0.436 0.529 2.102", "Si -0.892 2.138 -1.166", "F 1.697 0.190 -0.896", "O 2.702 -2.679 0.142", "H -0.727 -2.790 0.211", "H -2.436 -1.377 -0.747", "H -0.604 -2.151 -2.125", "H 1.136 -0.638 2.695", "H -0.927 0.631 2.687", "H 1.194 1.768 2.419", "H -1.077 1.956 -2.629", "H -0.107 3.378 -0.928", "H -2.224 2.272 -0.521", "H 2.626 -1.802 -0.260"], "held point 1": ["Si 1.064 1.080 -1.860", "Si 0.257 0.794 0.330", "Si 1.386 -0.946 1.454", "Si -2.094 0.607 0.399", "F 0.629 2.192 1.144", "O -0.924 -2.569 -0.891", "H 2.529 1.335 -1.839", "H 0.391 2.233 -2.516", "H 0.798 -0.149 -2.649", "H 2.169 -1.770 0.499", "H 0.441 -1.821 2.194", "H 2.328 -0.333 2.431", "H -2.527 -0.528 1.254", "H -2.637 1.867 0.977", "H -2.655 0.436 -0.965", "H -1.156 -2.430 0.038"], "intermediate 1": ["Si -1.912 0.395 0.030", "Si 0.394 -0.374 0.555", "Si 1.191 1.833 0.337", "Si 0.441 -1.643 -1.428", "F 1.998 -0.968 1.085", "O -0.260 -0.977 2.017", "H -2.115 1.001 -1.329", "H -2.438 1.451 0.963", "H -2.961 -0.680 0.099", "H 0.606 2.480 -0.875", "H 0.745 2.664 1.497", "H 2.671 2.021 0.246", "H -0.607 -2.708 -1.410", "H 0.111 -0.765 -2.590", "H 1.722 -2.334 -1.771", "H 0.414 -1.395 2.575"], "saddle 1": ["Si 1.775 0.188 1.256", "Si 0.054 -0.401 -0.221", "Si -2.064 -0.032 0.708", "Si 0.230 1.103 -2.043", "F -0.100 -2.029 1.476", "O 0.254 -1.872 -1.022", "H 2.508 1.422 0.838", "H 1.279 0.446 2.635", "H 2.792 -0.899 1.323", "H -2.780 1.126 0.089", "H -2.936 -1.221 0.498", "H -2.006 0.249 2.168", "H 0.080 2.507 -1.555", "H 1.543 1.043 -2.753", "H -0.819 0.909 -3.089", "H 0.188 -2.539 -0.308"], "the products' complex": ["Si 1.811 -1.066 -1.207", "Si 0.224 0.294 -0.131", "Si -1.884 -0.207 -1.063", "Si 0.142 -0.371 2.130", "F -0.727 3.561 0.679", "O 0.644 1.872 -0.313", "H 1.444 -2.499 -1.037", "H 3.174 -0.868 -0.642", "H 1.878 -0.778 -2.667", "H -1.926 0.095 -2.521", "H -2.193 -1.653 -0.886", "H -2.972 0.574 -0.411", "H 1.453 -0.169 2.809", "H -0.881 0.398 2.892", "H -0.207 -1.815 2.231", "H 0.020 2.631 0.137"]}, "run_times": ["search by a learned potential (OrbMol-v2) plus a model of solvation, 3 runs (14 to 16 atoms): 19 to 1,005 s each on 16 vCPUs (AMD EPYC, Intel Xeon).", "convergence of saddles, with the descents to their ends, by B3LYP-D4 in C-PCM water, in PySCF, 2 runs (16 atoms): 280 to 333 s each on 4 vCPUs (AMD EPYC).", "relaxation of the lowest candidates by B3LYP-D4 in C-PCM water, in PySCF, 8 runs (2 to 16 atoms): 12 to 408 s each on 4 vCPUs (AMD EPYC).", "vibrations by B3LYP-D4 in C-PCM water, in PySCF, 7 runs (14 to 16 atoms): 125 to 182 s each on 16 vCPUs (AMD EPYC).", "search by a learned potential (OrbMol-v2) plus a model of solvation, 3 runs (2 to 3 atoms): 10 to 15 s each on 4 vCPUs (AMD EPYC).", "vibrations by B3LYP-D4 in C-PCM water, in PySCF, 3 runs (2 to 3 atoms): 4 to 7 s each on 4 vCPUs (AMD EPYC).", "def2-TZVPD single points in PySCF, in four functionals in SMD water, and in ωB97M-V also in C-PCM and a vacuum, 10 runs (2 to 16 atoms): 11 to 283 s each on 4 vCPUs (AMD EPYC, Intel Xeon)."]}